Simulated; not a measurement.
{"formula": "RbAgHgCl4", "space_group": "P2_1/m", "property": "Bader charges", "method": {"name": "r²SCAN+rVV10, with Bader's analysis of the density", "program": "our DFT code", "known_error": "In our tests on over 100 crystals, our DFT code's and VASP's mean charges of an element differed by 0.01 e in the median, and by about 0.3 e at most, in perchlorates, where our DFT code's match a calculation with all the electrons."}, "notes": ["Sites are numbered by element in the order of the structure's list, and are given only where an element's atoms differ by 0.05 e or more.", "A Bader charge is not an oxidation state: in a salt it's usually smaller, and in an alloy it also counts how the atoms share the space.", "Our own script averages the atoms' charges, and gives any maximum of the density on a bond between two like atoms of a non-metal or metalloid to those atoms.", "The values leave out spin–orbit coupling.", "The remaining notes are on the crystal's structure and ground state.", "r²SCAN+rVV10 puts Cu's and Ag's filled d levels too high, so such a compound's gap is typically 1 to 2 eV too narrow, and can close."], "values": {"mean_charges_e": {"Rb": 0.88, "Ag": 0.59, "Hg": 0.86, "Cl": -0.58}, "charges_of_unlike_sites_e": {"Cl1": -0.52, "Cl2": -0.6, "Cl3": -0.61}, "mean_basin_volumes_Å3": {"Rb": 27.7, "Ag": 19.9, "Hg": 22.9, "Cl": 30.7}}, "structure": {"cell": {"a": 6.247, "b": 7.142, "c": 8.868, "beta": 101.77}, "sites": [["Rb", "2e", 0.2143, 0.25, 0.0483], ["Ag", "2e", 0.1083, 0.25, 0.5002], ["Hg", "2e", 0.7233, 0.25, 0.6621], ["Cl", "2e", 0.4883, 0.25, 0.411], ["Cl", "2e", 0.6682, 0.25, 0.9271], ["Cl", "4f", 0.0526, 0.0023, 0.7182]], "relaxed_in": "r²SCAN+rVV10", "starting_structure": "a calculated one from the Alexandria database"}, "ground_state": {"method": "r²SCAN+rVV10", "program": "our DFT code", "energy_above_hull_meV_per_atom": 57, "magnetic_order": "none"}, "run_times": {"this_property": ["Our DFT code, r²SCAN+rVV10 single point with Bader charges (14 atoms, 112 k-points): 15 s on 16 vCPUs (Intel Xeon)."]}}